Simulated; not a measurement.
{"formula": "SrPTe3", "space_group": "P2_1/c", "property": "effective masses", "method": {"name": "r²SCAN+rVV10 without spin–orbit coupling or phonons, as the bare bands' conductivity masses, averaged over each edge's carriers at 300 K", "program": "The DFT code and BoltzTraP2 26.3.1", "known_error": "In our tests against HSE06 with spin–orbit coupling, r²SCAN's mean masses were 8% off for the electrons of 12 semiconductors and 13% off for the holes of nine, which were mostly too light."}, "notes": ["A carrier's mass is the harmonic mean over directions.", "The distance to the next band is the least at one k-point, among the states within 0.1 eV of the edge.", "Spin–orbit coupling on its heavy atoms can change the masses markedly.", "Coordinates of k are in the reciprocal axes of the conventional cell.", "The remaining notes are on the crystal's structure and ground state.", "The gap in r²SCAN+rVV10 is typically 20 to 30% too narrow, by our tests."], "structure": {"cell": {"a": 7.653, "b": 8.181, "c": 12.729, "beta": 124.59}, "sites": [["Sr", "4e", 0.2223, 0.1022, 0.2546], ["P", "4e", 0.1124, 0.6027, 0.0591], ["Te", "4e", 0.1226, 0.1913, 0.9482], ["Te", "4e", 0.2696, 0.715, 0.9503], ["Te", "4e", 0.3774, 0.0102, 0.7705]], "relaxed_in": "r²SCAN+rVV10", "starting_structure": "a calculated one from the Alexandria database"}, "values": {"electron_mass_mₑ": 0.74, "electron_masses_by_direction_mₑ": {"at 23° from the normal to the bc plane": 0.59, "along b": 0.6, "at 3° from [10−1]": 1.4}, "electron_density_of_states_mass_mₑ": 2.0, "effective_density_of_conduction_states_at_300_K_per_cm3": 7.1e+19, "conduction_bottom_at": "near k = (0.33, 0.32, −0.79)", "distance_to_the_next_conduction_band_eV": 0.0, "hole_mass_mₑ": 1.3, "hole_masses_by_direction_mₑ": {"at 14° from the normal to the ab plane": 0.57, "along b": 2.8, "at 14° from a": 3.8}, "hole_density_of_states_mass_mₑ": 4.0, "effective_density_of_valence_states_at_300_K_per_cm3": 2e+20, "valence_top_at": "near k = (0.2, 0, 0.1)", "distance_to_the_next_valence_band_eV": 0.0}, "ground_state": {"method": "r²SCAN+rVV10", "program": "dft", "energy_above_hull_meV_per_atom": 32, "magnetic_order": "none"}, "run_times": {"this_property": ["r²SCAN+rVV10 single point with band energies, 6 runs (20 atoms, 18 k-points): from 16 s (bands at 32 k-points) to 63 s (bands at 320 k-points) on 16 vCPUs (AMD EPYC), summing to 4.4 min.", "r²SCAN+rVV10 single point with band energies (20 atoms, 18 k-points, bands at 2 k-points): 15 s on 4 vCPUs (Intel Xeon).", "BoltzTraP2, band interpolation and Boltzmann transport (20 atoms, 9 bands, 751 irreducible k-points): 19 s on 4 vCPUs (AMD EPYC).", "Together these used 73 vCPU-minutes."]}}